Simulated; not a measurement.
{"formula": "Y3Au4Si4", "space_group": "Immm", "property": "electric field gradients and quadrupole couplings", "method": {"name": "r²SCAN", "program": "dft", "known_error": "These runs use's own PAW data, which differ from the ground state's."}, "notes": ["The gradients are for atoms at rest. Vzz is the tensor's principal value of largest size. A coupling is the size of eQVzz/h, for the isotope's tabulated quadrupole moment Q (Stone, IAEA, INDC(NDS)-0833, 2021). A site's number counts its element's sites in the structure's order.", "Spin–orbit coupling is left out, which can move the gradients at and beside Au. In our tests it moved some heavy elements' by next to nothing, and Bi's in Bi₂Se₃ by over half."], "caution": "Some of these results are doubtful; see the notes after them.", "structure": {"cell": {"a": 4.276, "b": 6.922, "c": 14.143}, "sites": [["Y", "2a", 0, 0, 0], ["Y", "4j", 0.5, 0, 0.3736], ["Au", "8l", 0, 0.2995, 0.3349], ["Si", "4h", 0, 0.1755, 0.5], ["Si", "4i", 0, 0, 0.2165]], "relaxed_in": "r²SCAN", "starting_structure": "a guess, made by putting other elements into another crystal's structure, and relaxing or resizing it with learned potentials"}, "values": {"sites": {"Y1": {"Vzz_1e21_V_per_m2": 3.16, "asymmetry": 0.18}, "Y2": {"Vzz_1e21_V_per_m2": -1.94, "asymmetry": 0.47}, "Au": {"Vzz_1e21_V_per_m2": -10.9, "asymmetry": 0.57, "Vzz_axis": "at 37° to its shortest bond (to Si)", "isotope": "197Au", "quadrupole_coupling_size_MHz": 144, "highest_NQR_line_MHz": 75.8}, "Si1": {"Vzz_1e21_V_per_m2": -2.1, "asymmetry": 0.56}, "Si2": {"Vzz_1e21_V_per_m2": -2.98, "asymmetry": 0.92}}}, "ground_state": {"method": "r²SCAN", "program": "dft", "energy_above_hull_meV_per_atom": 41, "magnetic_order": "none"}, "notes_on_the_results": {"notes": ["By Löwdin's projections in the DFT code, Au's d orbitals hold 9.57 electrons, and dxy + dx²−y² − (dxz + dyz)/2 − dz² is +0.03, with z along the axis of Vzz. These counts move charge from anions to cations, so they compare only between sites with like neighbours, and to about 0.03 electron. A positive imbalance makes Vzz more positive, but uneven p orbitals, which aren't counted, often outweigh it.", "The gradient at Au is less sure than the known error says. Those of linear gold(I) were 11 to 38% too small, and those of square-planar gold(III) up to 1.9 mm/s off, most of all where the measured one is near zero.", "At Y1, Y2, Si1 and Si2, a coarser mesh of k-points may change the gradient by up to a quarter, or by 0.04 × 10²¹ V/m² where it is small.", "Where the asymmetry is near 1, Vzz's sign and axis say little.", "The remaining notes are on the crystal's structure and ground state.", "The crystal lies 41 meV per atom above another structure of this formula, one from OQMD in space group Immm too but with its atoms arranged differently."]}, "run_times": {"this_property": ["r²SCAN single point with electric field gradients (11 atoms, 1,024 k-points): 2.5 min on 4 vCPUs (Intel Xeon).", "r²SCAN single point with electric field gradients on a coarser k-mesh as a check (11 atoms, 432 k-points): 56 s on 4 vCPUs (Intel Xeon).", "r²SCAN single point (11 atoms, 432 k-points): 23 s on 4 vCPUs (AMD EPYC).", "Together these used 15 vCPU-minutes."]}}